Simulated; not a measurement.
{"formula": "Y2ScPt2", "space_group": "P4/mbm", "property": "electric field gradients and quadrupole couplings", "method": {"name": "r²SCAN", "program": "dft", "known_error": "These runs use's own PAW data, which differ from the ground state's."}, "notes": ["The gradients are for atoms at rest. Vzz is the tensor's principal value of largest size. A coupling is the size of eQVzz/h, for the isotope's tabulated quadrupole moment Q (Stone, IAEA, INDC(NDS)-0833, 2021).", "Spin–orbit coupling is left out, which can move the gradients at and beside Pt. In our tests it moved some heavy elements' by next to nothing, and Bi's in Bi₂Se₃ by over half.", "We haven't compared a gradient at Pt with measurement, so the known error doesn't cover it."], "caution": "Some of these results are doubtful; see the notes after them.", "structure": {"cell": {"a": 7.402, "c": 4.106}, "sites": [["Y", "4g", 0.1654, 0.6654, 0], ["Sc", "2b", 0, 0, 0.5], ["Pt", "4h", 0.3595, 0.8595, 0.5]], "relaxed_in": "r²SCAN", "starting_structure": "a calculated one from the Alexandria database"}, "values": {"sites": {"Y": {"Vzz_1e21_V_per_m2": -5.37, "asymmetry": 0.92}, "Sc": {"Vzz_1e21_V_per_m2": 3.74, "asymmetry": 0.0, "isotope": "45Sc", "quadrupole_coupling_size_MHz": 19.9, "highest_NQR_line_MHz": 4.26}, "Pt": {"Vzz_1e21_V_per_m2": -12.0, "asymmetry": 0.17, "Vzz_axis": "at right angles to c (towards a neighbouring Pt)"}}}, "ground_state": {"method": "r²SCAN", "program": "dft", "energy_above_hull_meV_per_atom": 56, "magnetic_order": "none"}, "notes_on_the_results": {"notes": ["By Löwdin's projections in the DFT code, Pt's d orbitals hold 9.06 electrons, and dxy + dx²−y² − (dxz + dyz)/2 − dz² is −0.02, with z along the axis of Vzz. These counts move charge from anions to cations, so they compare only between sites with like neighbours, and to about 0.03 electron. A positive imbalance makes Vzz more positive, but uneven p orbitals, which aren't counted, often outweigh it.", "The gradient at Pt is what is left of large parts that cancel.", "At Y and Sc, a coarser mesh of k-points may change the gradient by up to a quarter, or by 0.04 × 10²¹ V/m² where it is small.", "Where the asymmetry is near 1, Vzz's sign and axis say little."]}, "run_times": {"this_property": ["r²SCAN single point with electric field gradients (10 atoms, 1,782 k-points): 75 s on 4 vCPUs (Intel Xeon).", "r²SCAN single point with electric field gradients on a coarser k-mesh as a check (10 atoms, 792 k-points): 76 s on 4 vCPUs (Intel Xeon).", "r²SCAN single point (10 atoms, 384 k-points): 28 s on 4 vCPUs (AMD EPYC).", "Together these used 12 vCPU-minutes."]}}